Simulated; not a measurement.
{"formula": "ZnV2Te4", "space_group": "I4_1/amd", "property": "band gap", "method": {"name": "HSE06, without phonons or spin–orbit coupling", "program": "dft", "known_error": "In our tests HSE06 left no gap in two magnets that are measured to have one of about 1 eV or more."}, "notes": ["The calculation keeps the crystal's symmetry, so it could miss a gap that needs orbitals or charges to order, or atoms to pair.", "The remaining notes are on the crystal's structure and ground state.", "r²SCAN+rVV10 can give a metal moments that are too large, or that the real one lacks, and can choose the wrong order."], "values": {"band_gap_eV": 0.0}, "structure": {"origin_choice": 2, "cell": {"a": 7.902, "c": 11.761}, "sites": [["Zn", "4a", 0, 0.75, 0.125], ["V", "8d", 0, 0, 0.5], ["Te", "16h", 0, 0.0064, 0.2645]], "relaxed_in": "r²SCAN+rVV10", "starting_structure": "a calculated one from the Open Quantum Materials Database"}, "ground_state": {"method": "r²SCAN+rVV10", "program": "dft", "energy_above_hull_meV_per_atom": 59, "band_gap_eV": 0.0, "band_gap_with_spin_orbit_eV": 0.0, "magnetic_order": "ferromagnetic"}, "notes_on_the_results": {"notes": ["The valence and conduction bands overlap, by at least 0.28 eV.", "It isn't counted as a half-metal in HSE06: the minority spin has a gap of 0.38 eV, but the Fermi level lies at or beyond its lower edge.", "The remaining notes are on the crystal's structure and ground state.", "The crystal's relaxation began in space group Fd-3m with 14 atoms in the primitive cell, and didn't keep that symmetry.", "Spin–orbit coupling takes the ground state's density of states at the Fermi level from 0.16 to 0.32 per eV per atom."]}, "run_times": {"this_property": ["HSE06 single point with band energies, 2 runs (14 atoms, 75 k-points, bands at 8 k-points, spin-polarised): 1.9 min each on 32 vCPUs (Intel Xeon).", "PBEsol+U single point, 2 runs (14 atoms, 2×2×2 k-mesh, spin-polarised): 15 s each on 4 vCPUs (Intel Xeon).", "PBEsol+U search for the lowest filling of the orbitals (14 atoms, 2×2×2 k-mesh, spin-polarised, light settings): 73 s on 4 vCPUs (Intel Xeon).", "Together these used 2.1 vCPU-hours."]}}